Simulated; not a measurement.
{"film": "amorphous Ga–Zn oxide (Ga:Zn = 5:1)", "defect": "one F in place of an O", "series": "F atoms in place of O in amorphous Ga–Zn oxide (Ga:Zn = 5:1), from site to site", "method": "Plane-wave PAW DFT in our DFT code, at the one k-point (¼, ¼, ¼) and at the film's own fixed lattice. r²SCAN found the structures, with the middle of a smooth cutoff at 330 eV in the searches and then at 540 eV. HSE06, DD-PBE0 and HISS are single points at those structures, at 510 eV. DD-PBE0 has 1/ε∞ = 0.309 of exact exchange, by the film's calculated ε∞, and HISS is a double range-separated hybrid. An even number of electrons was relaxed without spin, and then tested for a lower magnetic state in r²SCAN, but not in the hybrids. \"HSE06, relaxed\" is no single point, but has each structure converged again in HSE06. At each charge DFT relaxed starting structures about the site. Where a first round of those gave a form of the wanted sort, with an even number of electrons, a learned potential proposed more. The lowest form of that sort was taken, which needn't be the lowest in the cell. Where hops were searched, it then settled, step by step, into any lower minimum that it reaches with its charge kept, either over less than 0.2 eV or, if that minimum is no hop away, by a way no higher than its lowest hop. The film wasn't annealed about it. At +1 it's the ion F⁻ at the chosen O's site, or within 2.5 Å of it. At −1, r²SCAN searched for a form that traps two further electrons on metals, of which one lies within 4.2 Å of that site or of the ion. Where there is none, or the level (+1/−1) lies over the conduction edge, it's a shallow donor as far as this search shows, and any such trap is at most metastable. Its starts had the ion at or beside its site, so that form and level are for an ion that has had no time to diffuse away. Parting into a neutral vacancy and a distant ion is often lower, and is estimated apart, where both were calculated. That adds the vacancy's formation energy to that of the added ion that is its cell's lowest in r²SCAN, with no interaction or barrier. Charge 0 wasn't searched, since all three traps of one electron that we tested gave it to the band in a larger cell. A formation energy has the Fermi level at the same method's conduction edge, counts F from ½F₂ and O from ½O₂ at rest, and has Kumagai and Oba's correction for a charge's images. A level (q/q′) is the Fermi level at which those charges' lowest forms tie. Unless they say otherwise, levels are counted from the same method's conduction edge in the perfect cell, with its atoms at rest, so a positive one is in the band. The valence edge is that cell's highest filled level, and a level under it means that the holes would rather be in the band. Two charges' forms may lie at different places, and what is calculated from both then includes the energy of that move. The edges are from a 2×2×2 mesh through Γ. Electrons that spread over more than a quarter of the atoms are the band's, and give no value. Atoms' charges and spins, lengths and harmonic wavenumbers are r²SCAN's, the last with all but the defect's own atoms held. A free energy adds the ideal gases, those atoms' modes and an O₂'s spin states, less the chosen O's three modes for each O of the film that those atoms include or replace, and no other change in the film's vibrations or edges. To see whether the glass itself had relaxed, each of r²SCAN's forms was undone and relaxed, which can miss a gain. A form one hop away wasn't, and may include one. It's the end of a hop that was recorded, and others may end lower. In, Ga and Zn count as bonded to O, F or N within 2.65, 2.35 and 2.5 Å, and to Cl within 0.35 more. Two anions are bonded within 2.1 Å, or 2.3 with Cl. A metal's count of O leaves out an added O₂. Its bond to O is broken or made if it passes that length by 0.15 Å on both sides. Coordinates are in Å from the middle of the defect's anions, or from the O that has most of a lone hole, as are a form's distances to the chosen site and to other forms. The film's change leaves out any atom that is added or taken out, with its bonds.", "film's_making": "The film is modelled by 8 cubic, periodic and stoichiometric cells of 174 atoms, with no surface and no hydrogen of their own. A learned potential cooled each from a melt, at 10 K/ps from 1,900 to 700 K, at no pressure. r²SCAN relaxed the cells to zero pressure, though a cube keeps a shear stress of about 1 GPa, and aged them: it put a vacancy (neutral, and +2) or a proton at each O, or a hydride beside each metal atom, relaxed, undid that and relaxed again, and kept any form that was over 0.04 eV lower with no O–O or metal–metal bond. A wider search can still find lower ones. A sputtered or ALD film isn't made so, and its structure may differ.", "known_errors": "At 30 sites of ten such defects in three compositions, r²SCAN's search was repeated with up to twice the starts and other random shakes. Of their 55 forms, 51 kept their energy within 0.05 eV. The other four differed by 0.3 to 0.5 eV (20 to 35% of r²SCAN's mean gap), two each way, so a search can miss a lower form. The two that fell were among the five traps beside F or Cl, so the level (+1/−1) may well be too high, there by 0.15 eV. In cells four times as large, relaxed again in r²SCAN at the lower cutoff and with no new search, 55 formation energies moved by 0.13 eV, and 39 levels by 0.12 (root mean squares; both about 9% of that gap). Those of charged added O, of two holes and of two trapped electrons moved by up to 0.5. At the same structures, 16 r²SCAN levels differed in VASP by 0.04 eV, and 47 formation energies by 0.08 (root mean squares; 3 and 6% of that gap). From each method's conduction edge, 27 two-electron levels of added O, and of N, F or Cl in an O's place, lay on average 0.60 eV higher in r²SCAN than in the RPA with G₀W₀'s edge, and 0.42 higher in HSE06 (20 and 14% of G₀W₀'s gap). DD-PBE0's and HISS's differed from the RPA's by 2 and 4% of it (root mean squares).", "lab_check": "No energy or level of this defect in an amorphous film was compared with a measurement, so those and their trends with composition are unchecked. In crystals, the enthalpies of making ZnF₂ and GaF₃ from their metals' oxides and F₂, with O₂ given off, were compared with measured ones, at 298 K and with r²SCAN's harmonic modes. HSE06's were 2.5% off (0.05 eV for each F; a root mean square), within our bar of 0.2 eV, r²SCAN's and DD-PBE0's 3%, and HISS's 6%. In crystalline In₂O₃ and ZnO, r²SCAN's search found no form that traps further electrons. That agrees with measured films of In₂O₃ and (Mg,Zn)O, in which F is a shallow donor, though most of their F gives no carrier. HSE06's gap of amorphous InGaZnO₄ is 21% under measured ones, and DD-PBE0's and HISS's are 8 to 9% over.", "cell": {"atoms": "Ga60 Zn12 O102", "side_Å": 12.89, "film's_density_g/cm³": 5.2}, "site": "cell 2, site 161 (Ga3), an O that was chosen at random, apart from its cell's others", "that_O_in_the_perfect_film": {"its_metals_(and_how_many_O_each_has)": "Ga at 1.85 Å (4 O), Ga at 1.86 Å (4 O), Ga at 1.96 Å (5 O)", "Bader_charge_e": -1.32, "electron's_potential_energy_over_the_mean_at_O_eV": 0.03, "atoms_within_3.5_Å_of_it_xyz": "O 0.00 0.00 0.00; Ga 1.53 -0.37 -0.97; Ga -1.41 -0.23 -1.20; Ga -0.09 -0.25 1.94; O -0.44 -1.14 -2.40; O -2.56 -0.96 0.04; O 2.62 0.85 -0.11; O 0.74 -2.06 1.78; O -0.78 1.48 2.32; O 1.92 -2.17 -0.76; O 1.02 2.69 -1.42; O 1.42 0.50 2.87; O -2.31 1.23 -1.99; O -1.68 -1.23 2.57; Ga 0.75 -3.25 0.25; O 2.04 0.16 -2.69; Ga 2.26 2.66 0.11; Ga -2.01 -2.57 1.26"}, "cell's_gap_eV": {"r²SCAN": 2.14, "HSE06": 3.33, "DD-PBE0": 4.63, "HISS": 4.25, "HSE06, relaxed": 3.37}, "calculated_static_permittivity_in_the_correction": 11.0, "charges": [{"charge": "+1", "starting_structures": "23", "it_is": "a fluoride ion", "its_anions": [{"atom": "F", "its_metals_(and_how_many_O_each_has)": "Ga at 1.95 Å (4 O), Ga at 2.15 Å (4 O), Ga at 2.18 Å (4 O)", "Bader_charge_e": -0.79}], "from_the_chosen_site_Å": 0.26, "film's_change": {"furthest_move": "O by 1.12 Å", "move_over_0.5_Å": "13 O, 3 Ga and 2 Zn", "bonds_broken": "7 Ga–O and 3 Zn–O", "bonds_made": "11 Ga–O and 1 Zn–O"}, "atoms_within_3.5_Å_xyz": "F 0.00 0.00 0.00; Ga 1.46 -0.62 -1.13; Ga -1.55 -0.30 -1.46; Ga -0.33 -0.37 2.13; O -0.09 -1.10 -2.25; O 2.54 0.54 -0.07; O -2.40 -1.04 0.03; O 0.32 -2.09 1.66; O -0.75 1.39 2.19; O 1.04 2.41 -1.38; O -1.92 1.43 -2.06; O 1.98 -2.38 -0.66; Ga 2.25 2.39 0.12; O 1.18 0.18 3.14", "its_own_atoms'_wavenumbers_cm⁻¹": [390, 313, 212], "formation_energy_eV": {"r²SCAN": -0.48, "HSE06": -0.14, "DD-PBE0": 0.44, "HISS": 0.34, "HSE06, relaxed": -0.11}, "of_which_the_images'_correction_in_r²SCAN_eV": 0.16, "to_add_for_a_free_energy_eV": {"against": "1 bar of F₂ and 0.2 bar of O₂"}}, {"charge": "−1", "starting_structures": "43, of which 21 shared their charge with a band, or had no bond to hold it", "it_is": "a fluoride ion, with two electrons trapped near it", "its_anions": [{"atom": "F", "its_metals_(and_how_many_O_each_has)": "Ga at 1.88 Å (4 O), Ga at 2.24 Å (3 O)", "Bader_charge_e": -0.81}], "trapped_electrons": {"of_the_highest_filled_level": "Ga with 3 O has 19% (and gains 0.63 e), Ga with 3 O has 18% (and gains 0.55 e)", "closest_of_those_metals": "Ga–Ga at 2.43 Å, against 2.95 in the perfect film"}, "from_the_chosen_site_Å": 1.04, "film's_change": {"furthest_move": "O by 1.42 Å", "move_over_0.5_Å": "3 O", "bonds_broken": "1 Ga–O", "bonds_made": "2 Ga–O"}, "atoms_within_3.5_Å_xyz": "F 0.00 0.00 0.00; Ga 0.18 -0.92 1.63; Ga -0.71 -0.89 -1.92; O -0.51 0.69 2.40; Ga 1.71 -1.06 -1.73; O -1.99 -1.69 -0.70; O 1.82 -0.20 2.28; O 2.89 0.02 -0.74; O 1.00 -2.68 1.09; O -1.40 -1.97 1.93; Zn -1.80 1.94 1.62; O -2.95 1.21 0.00; O -1.90 0.51 -2.52; O 1.44 1.95 -2.08; Ga 1.16 1.57 2.58; Ga 2.63 1.86 -0.50; Ga -3.31 -0.55 0.11; O 2.00 2.51 1.13", "its_own_atoms'_wavenumbers_cm⁻¹": [426, 246, 168], "trapped_electrons'_Kohn–Sham_level_from_the_conduction_edge_eV": {"r²SCAN": -1.46, "HSE06": -2.3, "DD-PBE0": -3.5, "HISS": -3.04, "HSE06, relaxed": -2.26}, "formation_energy_eV": {"r²SCAN": 0.77, "HSE06": 0.56, "DD-PBE0": 0.06, "HISS": 0.38, "HSE06, relaxed": 0.52}, "of_which_the_images'_correction_in_r²SCAN_eV": 0.09, "to_add_for_a_free_energy_eV": {"against": "1 bar of F₂ and 0.2 bar of O₂", "100 °C": -0.08}}], "between_the_charges'_forms_in_r²SCAN_Å": {"+1 and −1": 0.9}, "levels_from_the_conduction_edge_eV": {"(+1/−1)": {"r²SCAN": 0.63, "HSE06": 0.35, "DD-PBE0": -0.19, "HISS": 0.02, "HSE06, relaxed": 0.32}}, "stablest_of_these_charges_at_the_conduction_edge,_before_any_hop": {"r²SCAN": "+1", "HSE06": "+1", "DD-PBE0": "−1", "HISS": "+1", "HSE06, relaxed": "+1"}, "those_methods_agree_on_it": false, "notes": ["At charge +1, this is the form into which it settled while its hops were searched, 0.38 eV under the first search's lowest in r²SCAN. ", "At charge +1, the film doesn't go back once the defect is undone, but in r²SCAN stays 0.17 eV over where it began.", "In r²SCAN, HSE06, HISS and relaxed HSE06 it's a shallow donor here, unless the ion can leave its site behind, and this form at −1 is at most metastable."], "note_on_the_runs": "A run of rough relaxations has up to four, with the time of all and the steps of the longest.", "run_times": ["rough r²SCAN relaxations of a search, in our DFT code, 30 runs (174 atoms): 74 to 1,302 s each on 4 vCPUs (AMD EPYC, AMD EPYC 9755, Intel Xeon).", "relaxations with a learned potential, and not DFT (174 atoms): 8 s on one shared H100.", "r²SCAN relaxation and single point, in our DFT code, 5 runs (174 atoms): 177 to 355 s each on 8 vCPUs (AMD EPYC, AMD EPYC 9755, Intel Xeon).", "single points in HSE06, DD-PBE0, HISS, with the search for lower states, in our DFT code, 3 runs (174 atoms): 38 to 39 s each on one H100.", "HSE06 relaxation and single point, in our DFT code, 3 runs (174 atoms): 22 to 31 s each on one H100.", "r²SCAN force constants by finite differences, in our DFT code, 4 runs (174 atoms): 146 to 243 s each on 8 vCPUs (AMD EPYC, AMD EPYC 9755).", "the molecule F₂ in each method, with its modes, in our DFT code (2 atoms): 155 s on 8 vCPUs (AMD EPYC).", "the molecule O₂ in each method, in our DFT code (2 atoms): 44 s on one H200.", "single points in HSE06, DD-PBE0, HISS, with the search for lower states, in our DFT code (174 atoms): 733 s on 16 vCPUs (AMD EPYC).", "HSE06 relaxation and single point, in our DFT code (174 atoms): 529 s on 16 vCPUs (Intel Xeon).", "single points in r²SCAN, HSE06, DD-PBE0, HISS, with the search for lower states, in our DFT code (174 atoms): 7,914 s on 32 vCPUs (Intel Xeon).", "single points in HSE06, with the search for lower states, in our DFT code (174 atoms): 40 s on one H100."]}